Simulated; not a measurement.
{"formula": "CaPdSn6", "space_group": "Amm2", "property": "Mössbauer parameters", "of": {"nucleus": "119Sn"}, "method": {"name": "r²SCAN", "program": "dft", "known_error": "In our tests its isomer shifts missed 27 measured ones by 0.12 mm/s on average, and its splittings were typically a quarter off, and too large for tin(II)."}, "notes": ["The parameters are for atoms at rest. Velocities are for the γ ray of 23.87 keV. The splitting has the sign of eQVzz, for the excited level's tabulated quadrupole moment Q of −132 mb (Stone, IAEA, INDC(NDS)-0833, 2021). A site's number counts its element's sites in the structure's order.", "The isomer shift is against CaSnO₃ or SnO₂, from the density at the nucleus by a straight line that is fitted to the measured shifts of 27 sites. How well it ranks similar crystals hasn't been tested.", "Spin–orbit coupling is left out, which can move the gradients at and beside Sn. In our tests it moved some heavy elements' by next to nothing, and Bi's in Bi₂Se₃ by over half.", "The remaining notes are on the crystal's structure and ground state.", "r²SCAN puts grey tin, the reference for Sn, about 0.1 eV per atom too far below white tin, the metal (against the real difference in Mehl et al., arXiv:2010.07168). So a metal's formation energy can be about 0.1 eV too high for each Sn atom, as our fit to measured intermetallics also finds, with a wide scatter. That changes its energy above the hull only where elemental Sn is a competing phase."], "values": {"sites": {"Sn1": {"isomer_shift_mm_per_s": 2.4, "quadrupole_splitting_mm_per_s": -0.44, "Vzz_1e21_V_per_m2": 5.16, "asymmetry": 0.46, "Vzz_axis": "along b"}, "Sn2": {"isomer_shift_mm_per_s": 2.39, "quadrupole_splitting_mm_per_s": -0.47, "Vzz_1e21_V_per_m2": 5.28, "asymmetry": 0.66, "Vzz_axis": "along b"}, "Sn3": {"isomer_shift_mm_per_s": 2.46, "quadrupole_splitting_mm_per_s": 0.73, "Vzz_1e21_V_per_m2": -8.78, "asymmetry": 0.15, "Vzz_axis": "at 80° to its shortest bond (to Pd)"}, "Sn4": {"isomer_shift_mm_per_s": 2.75, "quadrupole_splitting_mm_per_s": -1.18, "Vzz_1e21_V_per_m2": 14.2, "asymmetry": 0.08, "Vzz_axis": "at 71° to its shortest bond (to Pd)"}}, "mean_isomer_shift_mm_per_s": 2.54}, "structure": {"cell": {"a": 4.311, "b": 8.67, "c": 11.048}, "sites": [["Ca", "2a", 0, 0, 0], ["Pd", "2a", 0, 0, 0.4019], ["Sn", "2b", 0.5, 0, 0.2336], ["Sn", "2b", 0.5, 0, 0.769], ["Sn", "4d", 0, 0.2452, 0.7441], ["Sn", "4e", 0.5, 0.1778, 0.5054]], "relaxed_in": "r²SCAN", "starting_structure": "a calculated one from the Alexandria database"}, "ground_state": {"method": "r²SCAN", "program": "dft", "energy_above_hull_meV_per_atom": 149, "magnetic_order": "none"}, "notes_on_the_results": {"notes": ["By Löwdin's projections, Sn2's valence shell holds 1.51 s and 2.62 p electrons, of which the p orbital along the axis of Vzz holds 0.81 electrons, and the two across it 0.90 each on average; Sn3's valence shell holds 1.54 s and 2.53 p electrons, of which the p orbital along the axis of Vzz holds 0.93 electrons, and the two across it 0.80 each on average; Sn4's valence shell holds 1.67 s and 2.39 p electrons, of which the p orbital along the axis of Vzz holds 0.66 electrons, and the two across it 0.87 each on average. These counts move charge from anions to cations, so they compare only between sites with like neighbours, and to about 0.03 electron. In our tests such counts followed large changes of a gradient, but not always those of about 10%. In a few test crystals an s electron was worth about +3.6 mm/s of shift, and a p electron −0.4."]}, "run_times": {"this_property": ["r²SCAN single point with electric field gradients, 2 runs (8 atoms): 20 s (960 k-points) and 28 s (2,000 k-points) on 16 vCPUs (AMD EPYC).", "r²SCAN single point (8 atoms, 432 k-points): 48 s on 4 vCPUs (AMD EPYC).", "Together these used 16 vCPU-minutes."]}}